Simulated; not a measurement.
{"formula": "Ac6NpO12", "space_group": "R-3", "property": "refractive index and optical absorption", "method": {"name": "r²SCAN by independent particles, moved to HSE06's gap, without excitons, local fields, phonons or spin–orbit coupling", "program": "dft", "known_error": "We have no test on magnets, and in our tests on 54 other crystals with direct gaps over 1.2 eV, it missed the refractive index measured below the gap by 3% on average."}, "notes": ["In a magnet one shift for all transitions is crude, and those within an ion's own shell, which colour many such crystals, are missing. With Np, spin–orbit coupling could lower the edge by anything from almost nothing to about 1.2 eV, and no value from this spectrum is corrected for that. If p, d or f levels of Np form a band edge, spin–orbit coupling mixes them, which can brighten a weak or forbidden transition, though not one that parity forbids. r²SCAN misplaces the f levels of Np, so the transitions from or to them are unreliable.", "Spin–orbit coupling, which is left out, splits a partly filled f shell, and may change the gap and this spectrum markedly.", "The onsets share the error of HSE06's gap. We have no test on such magnets, and in our tests on four magnetic dioxides of actinides HSE06 missed the measured gap by 0.3 eV on average.", "Coordinates of k are in the reciprocal axes of the conventional cell.", "The remaining notes are on the crystal's structure and ground state.", "A partly filled 5f shell has several states in r²SCAN, and a calculation can end in one that is up to 0.1 eV per atom above the lowest, with another gap and another ranking of the magnetic orders.", "The ground state's moments on neptunium are the spins alone, without the orbital moments that spin–orbit coupling brings. The real moments on neptunium, and their order, may be quite different, or they may vanish.", "r²SCAN puts the filled 5f levels of neptunium too high and the empty ones too low, so the real gap may be much wider than r²SCAN's, as it was by 1.5 to 2 eV in our tests of three dioxides.", "With spin–orbit coupling a gap in r²SCAN is usually too narrow, so it needn't be nearer the real one than the gap without.", "r²SCAN can choose the wrong magnetic order, or give one to a crystal that really has none."], "caution": "The crystal's structure or ground state is in some doubt; see the notes after the results.", "values": {"refractive_index_at_long_wavelengths": 1.97, "electronic_permittivity": 3.89, "refractive_index_at_589_nm": 2.01, "refractive_index_at_589_nm_by_polarisation": {"across c": 2.03, "along c": 1.99}, "birefringence_at_long_wavelengths": 0.032, "birefringence_at_589_nm": 0.035, "abbe_number": 32, "onset_of_direct_absorption_at_1_per_μm_eV": 4.06, "onset_above_band_gap_eV": 0.39, "onset_of_direct_absorption_at_10_per_μm_eV": 4.62, "direct_absorption_at_589_nm_per_μm": 0, "efficiency_of_an_ideal_solar_cell_0.5_μm_thick_by_direct_absorption_percent": 0.0}, "structure": {"cell": {"a": 10.79, "c": 10.315}, "sites": [["Ac", "18f", 0.046, 0.2535, 0.6489], ["Np", "3a", 0, 0, 0], ["O", "18f", 0.0379, 0.2273, 0.4047], ["O", "18f", 0.0407, 0.1828, 0.8953]], "relaxed_in": "r²SCAN", "starting_structure": "a calculated one from the Alexandria database"}, "ground_state": {"method": "r²SCAN", "program": "dft", "energy_above_hull_meV_per_atom": 0, "magnetic_order": "ferromagnetic", "kind_of_order_is_decided_in_this_method": false}, "notes_on_the_results": {"notes": ["Every transition is moved up by 1.44 eV, which makes the least direct gap 3.69 eV, as in HSE06. That is also its band gap, to within 0.02 eV.", "The transition across r²SCAN's least direct gap, at the zone-boundary point k = (0.5, 0, 0.5), is forbidden or nearly so: its Kane energy 2|p|²/m is under 0.01 eV. The first transition at that point whose mean Kane energy is 1 eV or more lies 3.03 eV higher.", "Direct absorption that is under 1 per μm, but can still matter in a thick piece, begins at the least direct gap of 3.69 eV.", "The polarisations' onsets lie close together: their spread, from where one reaches 1 per μm to where all do, is 0.07 eV.", "Up to 11 eV, the mean ε₂, smoothed by 0.1 eV, has peaks of 1.7 at 5.0 eV, 3.4 at 8.1 eV and 4.0 at 8.7 eV.", "The remaining notes are on the crystal's structure and ground state.", "The magnetic order is undecided, since the lowest states are too close to rank with confidence. The spins lie 7.1 Å or more apart and hardly couple, so they would be paramagnetic at all but the lowest temperatures."]}, "run_times": {"this_property": ["HSE06 single point with band energies, 2 runs (19 atoms, 3×3×3 k-mesh, bands at 2 k-points, spin-polarised): 5.0 to 8.9 min each on 32 vCPUs (AMD EPYC).", "PBEsol+U single point, 2 runs (19 atoms, 2×2×2 k-mesh, spin-polarised): 9 to 20 s each on 4 vCPUs.", "PBEsol+U search for the lowest filling of the orbitals (19 atoms, 2×2×2 k-mesh, spin-polarised, light settings): 5.4 min on 4 vCPUs (Intel Xeon 6975P-C).", "r²SCAN single point with independent-particle optics, 2 runs (19 atoms, 128 k-points, spin-polarised): 1.7 min (1 k-point for the optics, 114 empty bands) and 48 min (153 empty bands, k·p interpolation between the k-points) on 16 vCPUs (Intel Xeon).", "Together these used 21 vCPU-hours."]}}